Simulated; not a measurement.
{"formula": "TiCrGeC", "space_group": "P-3m1", "property": "plasma frequency and Fermi velocity", "method": {"name": "r²SCAN", "program": "The DFT code and BoltzTraP2 26.3.1", "known_error": "In our tests on 28 metals, its plasma frequencies missed the measured ones by 13% in the median and were mostly too high, most of all in the magnets Fe and FeSn, at 1.7 and 2.6 times the measured."}, "notes": ["BoltzTraP2 interpolated the bands from 642 irreducible k-points. The sums over the Fermi surface are at 300 K, without spin–orbit coupling. The plasma frequency is Drude's, unscreened. All electrons are taken to have one mean free path λ, which isn't calculated. Correlations that make electrons heavier are left out.", "These are the figures of the magnetic order that is given, and can change much with that order.", "The remaining notes are on the crystal's structure and ground state.", "r²SCAN puts the magnetic metals Cr, Fe and Co too low in energy beside many of their compounds, so one that has been made can seem unstable, most of all where that element is among its competing phases.", "r²SCAN can give a metal moments that are too large, or that the real one lacks, and can choose the wrong order."], "values": {"plasma_frequency_eV": 3.32, "rms_fermi_velocity_1e5_m_per_s": 3.78, "resistivity_times_mean_free_path_1e-16_ohm_m2": 18.7, "lowest_plasma_frequency_eV": 2.08, "highest_plasma_frequency_eV": 3.79, "resistivity_times_mean_free_path_along_best_axis_1e-16_ohm_m2": 14.6, "resistivity_times_mean_free_path_along_worst_axis_1e-16_ohm_m2": 43.4}, "structure": {"cell": {"a": 3.059, "c": 12.531}, "sites": [["Ti", "2d", "1/3", "2/3", 0.0928], ["Cr", "2d", "1/3", "2/3", 0.4197], ["Ge", "2d", "1/3", "2/3", 0.7417], ["C", "1a", 0, 0, 0], ["C", "1b", 0, 0, 0.5]], "relaxed_in": "r²SCAN", "starting_structure": "a calculated one, made by putting other elements into a structure from the Materials Project or the Crystallography Open Database and relaxing it with the learned potential PET-OMat"}, "ground_state": {"method": "r²SCAN", "program": "dft", "energy_above_hull_meV_per_atom": 28, "magnetic_order": "antiferromagnetic"}, "notes_on_the_results": {"notes": ["The plasma frequency is 3.79 eV in the ab plane and 2.08 along c, with a root mean square of 3.32. On their own k-mesh, these sums have 0.37 states per eV and atom at the Fermi level.", "The resistivity times λ is 14.6 × 10⁻¹⁶ Ω m² in the ab plane and 43.4 along c, with a harmonic mean of 18.7."]}, "run_times": {"this_property": ["r²SCAN single point with band energies, 5 runs (8 atoms, 972 k-points, spin-polarised): from 18 s (bands at 100 k-points) to 36 s (bands at 642 k-points) on 16 vCPUs (AMD EPYC), summing to 2.1 min.", "BoltzTraP2, band interpolation and Boltzmann transport, 3 runs (8 atoms, 12 bands): from 8 s (100 irreducible k-points) to 15 s (642 irreducible k-points) on 4 vCPUs (AMD EPYC), summing to 33 s.", "Together these used 36 vCPU-minutes."]}}